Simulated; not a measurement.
{"formula": "Dy3CuGeSe7", "space_group": "P6_3", "property": "point defect", "of": {"defect": "F on Se's site", "site": ["Se", "6c", 0.107, 0.262, 0.4485]}, "method": {"name": "HSE06 supercell at one k-point, with the atoms held where r²SCAN left them after a search in PBEsol, and corrected for its size", "program": "VASP 6.6.1, with our DFT code for the band gap and the permittivities, and pydefect 0.10.1 for the correction"}, "notes": ["Only the nearest neighbours are listed, so longer bonds may be left out.", "The remaining notes are on the crystal's structure and ground state.", "Dy is calculated as trivalent, with its 4f electrons held in the core, so their moment and levels are left out. Its PAW file is pslibrary's, regenerated with an added f projector that was set by agreement with VASP.", "r²SCAN puts Cu's and Ag's filled d levels too high, so such a compound's gap is typically 0.6 to 1.1 eV too narrow, and can close."], "values": {"host_band_gap_eV": 2.04, "stable_charges": [1, -1], "transition_levels": [{"charges": "+1/-1", "above_valence_band_eV": 1.72, "below_conduction_band_eV": 0.31}]}, "structure": {"cell": {"a": 10.234, "c": 6.168}, "sites": [["Dy", "6c", 0.1411, 0.3574, 0], ["Cu", "2a", 0, 0, 0.4271], ["Ge", "2b", "1/3", "2/3", 0.5832], ["Se", "2b", "1/3", "2/3", 0.2031], ["Se", "6c", 0.0931, 0.5719, 0.746], ["Se", "6c", 0.107, 0.262, 0.4485]], "relaxed_in": "r²SCAN", "starting_structure": "a measured one from the Crystallography Open Database"}, "ground_state": {"method": "r²SCAN", "program": "our DFT code", "energy_above_hull_meV_per_atom": 7, "magnetic_order_without_4f_moments": "none"}, "notes_on_the_results": {"notes": ["Charges from +1 to −1 were calculated, in a supercell of 48 atoms whose images lie 10.2 Å apart. There, at one mean-value k-point, away from Γ, VASP relaxed 13 defect structures with PBEsol, and then, with r²SCAN, the best at each charge that the defect held. A relaxation stops, often at its first step in the second functional, once it is predicted to gain under 4 meV more in the first or 8 meV in the second, and that gain is counted. One that runs out of steps may have up to 50 meV left. The size correction (after Kumagai and Oba) uses a static permittivity of 16.3 to 16.6 by axis. Of three sites it is on the one that is lowest at a charge of +1, by 0.34 and 0.68 eV in PBEsol. Its other charges were started only there, and on another site its levels may differ.", "VASP then ran HSE06 on three of the defect's structures and on the perfect cell, with the atoms held. Those are the states that were stable in r²SCAN or might become so, and the hybrid hasn't tested any other charge. The valence-band top is the perfect cell's highest level, moved by r²SCAN's step from its k-point to the true top, and the gap of 2.0 eV is HSE06's by our DFT code. The 4f electrons of Dy are held in the core, so any band edge, level or trapping that they would bring is left out.", "As the Fermi level rises through the gap, the defect's charge goes from +1 to −1. (+1/−1) lies 1.72 eV above the valence-band top and 0.31 eV below the conduction-band bottom. It takes more than one electron at once (negative U), and there the charge 0 lies 0.11 eV higher.", "Counting from the valence-band top, the study from r²SCAN's energies, in the same gap, has (+1/−1) at 1.68 eV. Not all of that study's levels are settled.", "At a charge of +1, it has 2 Dy at 2.21 Å, where Se had 1 Cu at 2.34 Å and 3 Dy at 2.84 to 2.91 Å (of which 1 Dy is now 4.03 Å away and 1 Cu is now 3.55 Å away), and lies 1.0 Å off the site, and one Cu atom has moved 1.4 Å away from the defect's site. At a charge of −1, it has 2 Dy at 2.20 Å, where Se had 1 Cu at 2.34 Å and 3 Dy at 2.84 to 2.91 Å (of which 1 Dy is now 4.14 Å away and 1 Cu is now 3.53 Å away), and lies 1.1 Å off the site, and one Cu atom has moved 1.4 Å away from the defect's site."], "on_the_method": {"known_error": "Twenty donors' levels were 0.13 eV from measured ones on average, but the eight deeper than 0.1 eV were 0.3 off and the worst 1.2."}}, "run_times": {"this_property": ["Our DFT code, r²SCAN single point (24 atoms, 36 k-points): 47 s on 4 vCPUs (AMD EPYC).", "Our DFT code, HSE06 single point with band energies (24 atoms, 45 k-points, bands at 2 k-points): 5.0 min on 32 vCPUs (AMD EPYC).", "Our DFT code, r²SCAN single point with band energies (24 atoms, 45 k-points, bands at 4 k-points): 56 s on 4 vCPUs (AMD EPYC).", "Our DFT code, r²SCAN DFPT Γ-point phonons, permittivity and Born charges with their ground state (24 atoms, 45 k-points, 288-point k-mesh for the field's response in a reduced basis): 59 min on 16 vCPUs (AMD EPYC).", "pydefect, finite-size charge corrections, 15 runs: 2 to 3 s each on 4 vCPUs, summing to 34 s.", "Its runs, timed or not, include those on the perfect crystal, and the semilocal search for the defect's structures."]}}